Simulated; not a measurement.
{"formula": "GeV3O9", "space_group": "Cc", "property": "surface energy and band edges", "of": {"face": "(1 1 0)", "terminations": ["O, with O at 0.38 Å and O at 0.52 Å beneath it as cut", "V, with 2 O at 0.28 Å beneath it as cut"]}, "method": {"name": "r²SCAN+U (U = 1 eV on V) on a slab", "program": "dft"}, "notes": ["The cut breaks 4.6 V–O (1.68 to 1.84 Å) and 3.1 Ge–O (1.86 to 1.91 Å) bonds per nm², for the two new faces together.", "The slab's two sides differ, so its energy and stress are their means, and any pair of numbers is in the order of the terminations.", "With a U, the d or f electrons at a face may have several states, and no other was sought.", "The slab is bare and stoichiometric. A learned potential (PET-OMat) chose its cut.", "The remaining notes are on the crystal's structure and ground state.", "r²SCAN+U can choose the wrong magnetic order, or give one to a crystal that really has none.", "A U can give moments to a compound with one d electron that really has none, as it does the metal SrVO₃, and VO₂, whose ions really pair."], "caution": "Some of these results are doubtful; see the notes after them.", "structure": {"cell": {"a": 13.851, "b": 6.866, "c": 9.884, "beta": 126.35}, "sites": [["Ge", "4a", 0, 0.2456, 0], ["V", "4a", 0.1199, 0.4023, 0.8116], ["V", "4a", 0.2525, 0.0196, 0.7529], ["V", "4a", 0.3738, 0.3994, 0.6811], ["O", "4a", 0.0108, 0.3586, 0.8379], ["O", "4a", 0.0848, 0.4554, 0.1475], ["O", "4a", 0.144, 0.1157, 0.0877], ["O", "4a", 0.188, 0.1707, 0.8139], ["O", "4a", 0.2508, 0.499, 0.504], ["O", "4a", 0.3257, 0.1645, 0.6955], ["O", "4a", 0.3542, 0.1287, 0.4131], ["O", "4a", 0.4156, 0.4678, 0.3511], ["O", "4a", 0.4866, 0.3719, 0.661]], "relaxed_in": "r²SCAN+U (U = 1 eV on V)", "starting_structure": "a calculated one from the Alexandria database", "slab": {"atoms": 78, "thickness_A": 17.5, "surface_cell": {"a": 7.73, "b": 8.73, "gamma": 106.5}}}, "values": {"mean_surface_energy_J_per_m2": null, "ionisation_energy_eV": null, "electron_affinity_eV": null}, "ground_state": {"method": "r²SCAN+U", "program": "dft", "energy_above_hull_meV_per_atom": 56, "magnetic_order": "ferromagnetic", "kind_of_order_is_decided_in_this_method": false}, "notes_on_the_results": {"notes": ["Those differ slightly, which adds to the error of any difference between the runs, and can by itself fail a check.", "As cut, the slab has an electric field inside, from a polar cut or from charge that passes between its sides, and it wasn't relaxed. Another termination of this face needn't have one. Such a field tilts a slab's levels, and makes its energy depend on its thickness. So its figures are unreliable, and none is given as a value.", "The remaining notes are on the crystal's structure and ground state.", "The magnetic order is undecided, since the lowest states are too close to rank with confidence."], "on_the_method": {"known_error": "None applies, since it gives no value."}}, "run_times": {"this_property": ["The learned potential PET-OMat, first guess at the structure, which DFT may not use (26 atoms): 11 s on 4 vCPUs (Intel Xeon).", "The learned potential PET-OMat, screening and relaxations of candidate slabs, 6 runs: from 1.8 min (at most 96 atoms, 1 face) to 6.8 min (at most 96 atoms, 11 faces) on 16 vCPUs, summing to 21 min.", "r²SCAN+U single point, 2 runs (130 atoms, spin-polarised, cell with vacuum): 23 min (15 k-points) and 1.8 h (32 k-points) on 32 vCPUs.", "r²SCAN+U single point, 15 runs (spin-polarised): from 43 s (26 atoms, 96 k-points) to 13 min (130 atoms, 12 k-points, cell with vacuum) on 16 vCPUs (AMD EPYC), summing to 59 min.", "r²SCAN+U single point, 3 runs (130 atoms, spin-polarised, cell with vacuum): from 8.4 min (35 k-points) to 57 min (40 k-points) on 32 vCPUs (AMD EPYC), summing to 80 min.", "r²SCAN+U relaxation in a fixed cell, 6 runs (spin-polarised): from 1.9 min (26 atoms, 108 k-points, 8 steps) to 43 min (130 atoms, 8 k-points, cell with vacuum, 21 steps) on 16 vCPUs (AMD EPYC), summing to 84 min.", "r²SCAN+U relaxation in a fixed cell (130 atoms, 15 k-points, spin-polarised, cell with vacuum, 5 steps): 11 min on 32 vCPUs (AMD EPYC).", "r²SCAN+U single point with band energies, 3 runs (spin-polarised): from 13 s (26 atoms, 3×3×3 k-mesh, bands at 1 k-point) to 10 min (130 atoms, 15 k-points, bands at 17 k-points, cell with vacuum) on 16 vCPUs (AMD EPYC), summing to 11 min.", "HSE06 single point with band energies (26 atoms, 3×3×3 k-mesh, bands at 3 k-points, spin-polarised): 92 s on 16 vCPUs (AMD EPYC).", "Together these used 167 vCPU-hours.", "These runs were for 5 cuts of its faces together."]}}